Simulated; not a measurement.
{"formula": "PbO", "space_group": "Pbcm", "property": "electric field gradients and quadrupole couplings", "method": {"name": "r²SCAN+rVV10", "program": "dft", "known_error": "In our tests on 74 crystals, 83 quadrupole couplings of various elements lay typically 10% from the measured ones, and within 25% four times in five, though small ones can be far off."}, "notes": ["The gradients are for atoms at rest. Vzz is the tensor's principal value of largest size. A coupling is the size of eQVzz/h, for the isotope's tabulated quadrupole moment Q (Stone, IAEA, INDC(NDS)-0833, 2021).", "Spin–orbit coupling is left out, which can move the gradients at and beside Pb. In our tests it moved some heavy elements' by next to nothing, and Bi's in Bi₂Se₃ by over half.", "We haven't compared a gradient at Pb with measurement, so the known error doesn't cover it.", "The remaining notes are on the crystal's structure and ground state.", "The gap in r²SCAN+rVV10 is typically 20 to 30% too narrow, by our tests.", "With spin–orbit coupling a gap in r²SCAN+rVV10 is usually too narrow, so it needn't be nearer the real one than the gap without."], "values": {"sites": {"Pb": {"Vzz_1e21_V_per_m2": -40.6, "asymmetry": 0.29}, "O": {"Vzz_1e21_V_per_m2": 3.59, "asymmetry": 0.2, "Vzz_axis": "at 25° to its shortest bond (to Pb)", "isotope": "17O", "quadrupole_coupling_size_MHz": 2.22, "highest_NQR_line_MHz": 0.662}}}, "structure": {"cell": {"a": 5.93, "b": 5.508, "c": 4.706}, "sites": [["Pb", "4d", 0.2298, 0.0109, 0.25], ["O", "4d", 0.133, 0.407, 0.25]], "relaxed_in": "r²SCAN+rVV10", "starting_structure": "a measured one from the Crystallography Open Database"}, "ground_state": {"method": "r²SCAN+rVV10", "program": "dft", "energy_above_hull_meV_per_atom": 0, "magnetic_order": "none"}, "notes_on_the_results": {"notes": ["By Löwdin's projections, O's p orbital along the axis of Vzz holds 1.59 electrons, and the two across it 1.69 each on average. These counts move charge from anions to cations, so they compare only between sites with like neighbours, and to about 0.03 electron. So small an imbalance says little about the gradient."]}, "run_times": {"this_property": ["r²SCAN+rVV10 single point with electric field gradients (8 atoms, 240 k-points): 15 s on 4 vCPUs (AMD EPYC).", "r²SCAN+rVV10 single point (8 atoms, 240 k-points): 12 s on 4 vCPUs (AMD EPYC).", "Together these used 1.8 vCPU-minutes."]}}